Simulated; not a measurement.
{"material": "amorphous Sn₇₈In₂₂ oxide", "family": "amorphous oxide semiconductors", "design": {"base": "Sn", "second": "In", "second_percent": 22, "third": null, "third_percent": 0, "fourth": null, "fourth_percent": 0}, "nominal_atomic_percent": {"In": 7.61, "O": 65.4, "Sn": 26.99}, "method": "One cell of this glass, which learned potentials quenched from the melt and DFT then relaxed. One cell's values scatter about the glass's. Springs kept the hot anions from pairing. So fast a quench leaves more disorder than a real glass has, and the composition may really crystallise or unmix. VASP then calculated the cells in r²SCAN+rVV10 at one k-point, without spin. A cell counts as relaxed if no force is over 0.15 eV/Å. A learned potential proposes how the ions follow a strain or a field, and directions in which it slides are pinned. That can leave one cell's modulus a fifth too high. The moduli are Voigt's averages, an upper bound. Neighbours are counted within 1.32 times the cation's usual distance to its three nearest anions, and their means are over the cations. The mean bond length averages each kind of bond's median. The formation energy is from the elements' crystals and molecules, whose runs had their own cutoff and k-meshes, with no correction. The electrons' responses are plain r²SCAN's. ε∞ is from our DFT code, by perturbation theory on a 3×3×3 mesh, with the cells as VASP had relaxed them. The ions' part of κ is VASP's, with Born charges from a finite field at one k-point. The spectrum is VASP's, of independent electrons on a 3×3×3 mesh, with the empty bands raised by HSE06's shift. Tauc's line is fitted where α is 30,000 to 200,000 per cm, and no gap is given where it ends well below the cells' lowest transitions. The index is at 633 nm, from our DFT code's ε∞, with that spectrum's dispersion.", "check_against_measurements": {"summary": "Against measurements on dense films and bulk glasses of oxides and oxynitrides, this method's mean error, and its root-mean-square error in a change, were: density 1% low and 5% (45 cases); Young's modulus 18% low and 21% (29 cases); index 1% high and 3% (34 cases); dielectric constant κ 3% low and 37% (76 cases); Tauc gap 13% low and 23% (31 cases, and 1 with no value). Over amorphous materials of all sorts, they were 1% high and 2% for 50 bond lengths, and 1% high and 13% for 53 coordination numbers. No formation energy or thermal conductivity was compared. Those cases had ε∞ from VASP's finite field at one k-point, so the index and κ with our DFT code's ε∞ haven't been compared with measurements.", "properties": {"density": {"bar": "met", "least_change_taken_as_resolved": "12%"}, "Young's modulus": {"bar": "missed, with an error in a change of 21% (23% among films), against a bar of 11% and 64% for predicting no change", "least_change_taken_as_resolved": "26%"}, "refractive index": {"bar": "missed, with an error in a change of 4.1% among films, against a bar of 3.5% and 19% for predicting no change", "least_change_taken_as_resolved": "7%"}, "dielectric constant κ": {"bar": "missed, with an error in a change of 37% (45% among films), against a bar of 15% and 90% for predicting no change", "least_change_taken_as_resolved": "57%"}, "mean bond length": {"bar": "missed, with an error in a change of 2.7% among films, against a bar of 2% and 22% for predicting no change", "least_change_taken_as_resolved": "4%"}, "mean coordination number": {"bar": "missed, with an error in a change of 13% (15% among films), against a bar of 10% and 69% for predicting no change", "least_change_taken_as_resolved": "17%"}}}, "atoms_in_the_cell": {"In": 8, "O": 68, "Sn": 28}, "density_g_per_cm3": 6.497, "mean_coordination": 5.75, "mean_bond_length_angstrom": 2.086, "formation_energy_ev_per_atom": -1.729, "static_dielectric_constant": 17.071, "refractive_index": 2.129, "electronic_dielectric_constant": 4.287, "hse06_gap_between_levels_at_gamma_ev": 2.365, "failures": ["It gave no elastic constants. They came out unstable, which this method's noise can cause."], "structure_from_the_learned_potential": {"cubic_cell_side_angstrom": 11.105, "positions_angstrom": {"In": [[0.795, 7.732, 8.005], [6.494, 2.504, 4.144], [10.204, 2.035, 10.683], [5.706, 10.175, 4.291], [0.128, 7.322, 2.336], [6.469, 4.99, 10.662], [8.07, 4.166, 7.253], [3.639, 7.634, 1.982]], "O": [[4.931, 6.692, 3.408], [8.844, 2.099, 7.242], [2.277, 4.914, 4.196], [5.114, 1.394, 2.619], [7.256, 5.115, 1.65], [7.687, 6.454, 4.109], [0.735, 0.993, 0.801], [0.726, 5.854, 9.569], [1.327, 8.996, 9.591], [5.97, 5.544, 6.192], [0.601, 3.051, 9.719], [1.715, 8.413, 6.045], [4.844, 9.373, 2.375], [9.122, 0.533, 5.208], [0.121, 10.537, 3.708], [3.948, 9.464, 5.04], [5.532, 6.808, 0.684], [1.301, 5.766, 1.734], [3.518, 6.567, 5.798], [9.494, 8.451, 2.929], [3.0, 7.304, 8.426], [8.117, 1.745, 10.861], [3.241, 9.925, 7.887], [0.02, 9.96, 7.469], [7.254, 10.976, 3.182], [1.897, 0.303, 5.594], [5.95, 0.279, 0.282], [4.347, 2.323, 9.012], [10.348, 11.069, 9.978], [9.735, 6.975, 0.669], [1.945, 0.629, 9.4], [8.282, 9.358, 10.321], [3.504, 1.534, 0.445], [4.706, 5.406, 9.396], [2.295, 2.721, 2.54], [8.023, 3.708, 5.132], [5.096, 3.918, 3.292], [10.005, 4.881, 3.069], [5.771, 8.366, 6.979], [4.327, 3.518, 6.052], [10.501, 4.103, 5.982], [6.191, 0.893, 5.464], [7.435, 9.047, 4.823], [0.635, 2.082, 7.175], [0.115, 2.412, 3.939], [6.615, 0.574, 8.502], [7.587, 6.544, 9.788], [2.007, 7.994, 3.377], [10.655, 3.096, 1.408], [2.983, 7.315, 0.039], [9.716, 4.7, 8.455], [6.606, 3.659, 8.665], [7.338, 8.461, 1.403], [9.981, 7.758, 8.812], [2.619, 10.986, 2.867], [3.003, 4.072, 0.162], [0.94, 5.933, 6.94], [5.262, 9.149, 9.756], [8.27, 9.848, 7.26], [7.894, 2.456, 2.538], [2.962, 9.963, 0.306], [9.247, 10.907, 1.691], [2.559, 4.14, 8.494], [10.861, 6.778, 4.478], [8.885, 4.334, 10.822], [5.762, 3.17, 0.311], [0.206, 9.116, 1.043], [8.605, 6.262, 6.571]], "Sn": [[2.549, 2.469, 10.002], [8.877, 3.988, 1.679], [9.072, 10.175, 3.817], [2.731, 5.695, 10.004], [4.464, 5.112, 4.801], [4.672, 4.05, 7.902], [0.501, 4.191, 7.929], [0.892, 4.139, 2.756], [6.64, 8.134, 10.585], [7.031, 7.319, 5.913], [7.609, 0.543, 6.826], [4.169, 3.023, 1.677], [9.692, 6.061, 9.976], [6.172, 1.808, 9.896], [9.533, 9.724, 8.712], [0.999, 1.056, 2.758], [0.999, 10.443, 10.883], [7.506, 0.806, 1.447], [4.221, 11.03, 1.455], [1.999, 9.791, 4.443], [1.576, 0.111, 7.504], [10.306, 2.111, 5.741], [6.703, 6.829, 2.421], [1.601, 6.54, 5.145], [3.338, 8.862, 9.736], [9.349, 5.438, 4.868], [9.299, 8.987, 0.947], [3.828, 8.345, 6.732]]}}, "structure_relaxed_by_dft": {"cubic_cell_side_angstrom": 11.085, "positions_angstrom": {"In": [[0.794, 7.718, 7.99], [6.473, 2.501, 4.152], [10.192, 2.036, 10.655], [5.687, 10.16, 4.281], [0.125, 7.307, 2.33], [6.464, 4.981, 10.642], [8.055, 4.151, 7.251], [3.608, 7.605, 1.984]], "O": [[4.905, 6.666, 3.41], [8.828, 2.082, 7.242], [2.256, 4.88, 4.221], [5.102, 1.385, 2.627], [7.247, 5.123, 1.655], [7.658, 6.452, 4.116], [0.737, 1.003, 0.802], [0.728, 5.849, 9.557], [1.318, 8.987, 9.563], [5.946, 5.532, 6.208], [0.611, 3.041, 9.687], [1.702, 8.407, 6.041], [4.835, 9.334, 2.371], [9.101, 0.531, 5.2], [0.118, 10.514, 3.722], [3.942, 9.428, 5.027], [5.513, 6.794, 0.675], [1.341, 5.763, 1.749], [3.505, 6.551, 5.797], [9.471, 8.431, 2.922], [3.0, 7.285, 8.411], [8.105, 1.748, 10.835], [3.232, 9.917, 7.876], [0.007, 9.974, 7.436], [7.244, 10.952, 3.18], [1.929, 0.318, 5.571], [5.948, 0.257, 0.283], [4.342, 2.317, 8.987], [10.325, 11.052, 9.959], [9.726, 6.965, 0.661], [1.936, 0.634, 9.375], [8.267, 9.353, 10.295], [3.502, 1.53, 0.444], [4.709, 5.396, 9.378], [2.3, 2.711, 2.543], [8.01, 3.697, 5.131], [5.083, 3.921, 3.283], [9.984, 4.892, 3.06], [5.76, 8.338, 6.999], [4.348, 3.476, 6.029], [10.486, 4.1, 5.956], [6.167, 0.886, 5.465], [7.416, 9.033, 4.828], [0.634, 2.08, 7.145], [0.098, 2.404, 3.925], [6.612, 0.548, 8.494], [7.574, 6.544, 9.758], [1.994, 7.974, 3.38], [10.653, 3.118, 1.389], [2.979, 7.309, 0.034], [9.708, 4.681, 8.434], [6.597, 3.636, 8.659], [7.328, 8.453, 1.4], [9.957, 7.748, 8.784], [2.613, 10.949, 2.853], [2.996, 4.072, 0.166], [0.93, 5.919, 6.923], [5.253, 9.132, 9.719], [8.244, 9.799, 7.235], [7.881, 2.455, 2.538], [2.96, 9.958, 0.292], [9.246, 10.896, 1.693], [2.566, 4.137, 8.456], [10.829, 6.785, 4.481], [8.857, 4.337, 10.795], [5.753, 3.161, 0.316], [0.213, 9.103, 1.037], [8.593, 6.258, 6.578]], "Sn": [[2.554, 2.465, 9.982], [8.86, 3.986, 1.672], [9.055, 10.149, 3.816], [2.734, 5.689, 9.982], [4.441, 5.094, 4.799], [4.675, 4.051, 7.877], [0.511, 4.181, 7.907], [0.894, 4.13, 2.754], [6.628, 8.128, 10.567], [7.024, 7.312, 5.924], [7.593, 0.524, 6.811], [4.166, 3.017, 1.674], [9.677, 6.052, 9.947], [6.164, 1.797, 9.878], [9.513, 9.713, 8.688], [1.002, 1.051, 2.76], [1.0, 10.434, 10.86], [7.502, 0.805, 1.445], [4.222, 11.001, 1.454], [1.99, 9.772, 4.438], [1.577, 0.127, 7.476], [10.274, 2.114, 5.726], [6.674, 6.829, 2.423], [1.591, 6.534, 5.135], [3.33, 8.85, 9.719], [9.328, 5.44, 4.864], [9.286, 8.98, 0.94], [3.822, 8.334, 6.728]]}}, "run_times": ["melt and quench on the learned potential PET-MAD-S 1.6, 3 runs (101 to 104 atoms): 3,226 to 4,883 s each on 16 vCPUs (AMD EPYC, Intel Xeon).", "r²SCAN response to a field in our DFT code, 4 runs (101 to 104 atoms): 29 to 31 s each on one H100."]}